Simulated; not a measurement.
{"fragment": "SiCl4", "formula": "SiCl4", "covered_by": "PF3*, 6 in the cell, or 3.8 a nm²", "face": "PtSi(011)", "about": "Part of a network of reactions for the thermal atomic layer deposition of PtSi on itself. The slab was cut from the crystal at rev-vdW-DF2's lattice (a = 5.657, b = 3.626, c = 5.967 Å), and is 8.2 Å thick, with its lowest 50% of atoms held and Si outermost. In rev-vdW-DF2 it had the lowest surface energy of 37 endings of 9 low-index faces that aren't polar, each in its smallest cell, at chemical potentials midway between those of the film's equilibria with its two neighbouring solids. In rev-vdW-DF2's tests of this slab with Cl, CO and an adatom, a finer k-mesh than the energies' moved an energy of adsorption by up to 0.02 eV (1.4%), and more held layers by 0.11 eV (9.7%), where the percentages are of those energies' mean size.", "method": "Plane-wave PAW DFT in our DFT code. rev-vdW-DF2 made the structures and vibrations, from starts that learned potentials proposed, and r²SCAN+rVV10, optB88-vdW and RPBE are single points on those structures. optB88-vdW is close kin to rev-vdW-DF2, so their agreement shows little. RPBE has no dispersion, so it binds large fragments too weakly, to the slab and to each other. A star marks what is adsorbed. Energies are electronic, with no zero-point energy unless they say so. PET-MAD ran with D3 dispersion. The slab is Pt48Si48, with its lowest 48 atoms held, in a cell of 1.58 nm² by 27.5 Å, with a dipole correction. Its k-mesh is 2×2 shifted for structures and 2×2 shifted for energies, which are extrapolated from a Gaussian smearing of 0.2 eV. Each energy had a search for lower electronic states. rev-vdW-DF2's also tested for a magnet, and the other methods have spin only where it found one. In a bond or a structure the slab's atoms are marked (s) and the layer's (l), and z is from the slab's highest atom under the layer alone. Atoms count as bonded within 1.22 times the sum of their covalent radii plus 0.1 Å, and hollows of different stacking aren't told apart. Wavenumbers are with the slab held still, so by the reduced mass the stretch of a bond to one of its atoms is too low, by up to about half where that atom is much the lighter. The layer is held still too, so the stretch of a heavy atom's bond to one of its light atoms can be several times too low. The layer's copies are spectators, and whatever the equation names is added to them. Every structure has that same count, which stay whole on the slab but are arranged anew, and its energy is taken against the layer alone, as its own search arranged it, which needn't be the lowest way. What is added can squeeze the spectators into the rest of a small cell, which can cost more than on a wide face at this coverage. Only a metal atom that is added, bare or in a complex, may bond to spectators, and not if one of its ligands is their like. Any other bond to one counts as another species, and so as another step. Whether such a layer would form, or last at a process's temperature, isn't tested here.", "the_layer_alone_in_rev-vdW-DF2": {"copies_by_their_bonds": {"P to 2 Si": 2, "P to 1 Si": 2, "P to 1 Pt": 2}}, "known_errors": ["Against 9 binding energies of H, O and small molecules on Ru, Rh and Ir, derived from measurements, the mean absolute error was 0.33 eV (29% of the mean size) in rev-vdW-DF2, 0.49 (43%) in r²SCAN+rVV10, 0.33 (29%) in optB88-vdW and 0.29 (25%) in RPBE. In rev-vdW-DF2, all of them were too strong. RPBE's error is mostly that of NH₃ and two alkanes, which it binds too weakly or not at all. In rev-vdW-DF2, 7 differences between them of over 0.2 eV (0.61 on average) were 25% off, and 100% had the right sign. So rev-vdW-DF2 missed our pass mark (0.2 eV and 25%, with differences under 50% off and 85% right in sign). Trends between faces are barely tested. No measured case had a halogen, a precursor or a large ligand, or was on Mo or a compound.", "That check is of clean faces. Among spectators only two values were checked, water's binding among O on Ru and CO's barrier to burning among O on Rh (with 0.44 of a layer, against the measured 0.5), and the mean absolute error was 0.18 eV (20% of the mean size) in rev-vdW-DF2, 0.33 (37%) in r²SCAN+rVV10, 0.18 (21%) in optB88-vdW and 0.27 (30%) in RPBE. These are too few for a pass.", "A lower arrangement may exist. A fragment that is no step's reactant has seldom had such a start.", "Of 161 random states and tops on covered faces, a search twice as long from another seed found one lower by over 0.1 eV for 29 (18%), by 1.12 eV at most, and only a higher one for 25. It found one for 1 of the 2 that had none.", "In 14 random cases with no spin in the narrower cells, VASP's r²SCAN+rVV10 gave the saddles' heights over their two ends within 0.008 eV of this program's on average (1.0% of their mean size), and 0.04 eV at worst."], "search": "The learned potential PET-MAD relaxed 56 starts, and then 48 changes to the lowest. The starts brought the free molecule down onto the layer or into a hole in it, or took its poses from the clean face, so a lower form may lie behind a barrier. Some were set aside, as a spectator rose out of contact with the slab (2 starts); one of the slab's atoms left its site (1 start). Another learned potential relaxed the lowest again. DFT relaxed 3 of the proposed structures.", "reaction": "SiCl4(g) → SiCl4*", "its_energy_eV": {"covered": {"rev-vdW-DF2": -0.35, "r²SCAN+rVV10": -0.43, "optB88-vdW": -0.53, "RPBE": 0.33, "range": "0.86 eV, 210% of their mean size (0.18 eV without RPBE)", "signs": "differ, but only by RPBE's"}, "clean": {"rev-vdW-DF2": -0.39, "r²SCAN+rVV10": -0.44, "optB88-vdW": -0.51, "RPBE": 0.24}}, "rise_from_the_clean_face_eV": {"rev-vdW-DF2": 0.04, "r²SCAN+rVV10": 0.01, "optB88-vdW": -0.02, "RPBE": 0.09, "range": "0.11 eV, of values near zero (0.06 eV without RPBE)", "signs": "too near zero to tell"}, "in_rev-vdW-DF2": {"bonded": "it lies clear of the slab", "bonded_on_the_clean_face": "no bond to the slab", "bonds_to_the_slab_Å": "none, and the nearest contact is 3.42 Å", "own_bonds_Å": {"Cl1–Si2": 2.03, "Si2–Cl3": 2.04, "Si2–Cl4": 2.03, "Si2–Cl5": 2.04}, "bader_charge_e": 0.01, "bader_charges_e": {"Cl1": -0.71, "Si2": 2.86, "Cl3": -0.72, "Cl4": -0.71, "Cl5": -0.71}, "work_function_eV": {"the_layer_alone": 5.01, "with_it": 4.95}, "wavenumbers_cm-1": "13 20 24 29 38 52 141 141 205 207 209 394 575 587 593", "to_the_nearest_spectators_Å": ["Cl3–F(l) 3.35", "Cl1–F(l) 3.38", "Cl3–F(l) 3.39"], "structure_Å": "Cl1 0.00 0.00 5.02; Si2 -1.58 -1.25 4.75; Cl3 -2.00 -1.38 2.75; Cl4 -3.20 -0.54 5.74; Cl5 -1.11 -3.11 5.44; F(l) -5.18 -0.34 2.91; F(l) 1.81 1.88 2.87; F(l) -0.97 1.81 2.20"}, "run_times": ["a search for a fragment's layers with the learned potential PET-MAD (144 atoms): 4,446 s on 16 vCPUs (AMD EPYC).", "anneals by molecular dynamics, and relaxations with a learned potential, and not DFT (120 atoms): 120 s on one shared H100.", "relaxations with a learned potential, and not DFT, 2 runs (120 to 125 atoms): 2 s each on one shared H100.", "rev-vdW-DF2 relaxation of a slab in our DFT code, 7 runs (120 to 125 atoms): 231 to 673 s each on 16 vCPUs (AMD EPYC, Intel Xeon).", "rev-vdW-DF2 single point on a slab in our DFT code, with a search for lower electronic states, 4 runs (120 to 125 atoms): 42 to 486 s each on 16 vCPUs (AMD EPYC).", "a search for a fragment's poses with the learned potential PET-MAD (101 atoms): 627 s on 16 vCPUs (Intel Xeon).", "a search for a fragment's poses among spectators with the learned potential PET-MAD (125 atoms): 1,102 s on 16 vCPUs (Intel Xeon).", "r²SCAN+rVV10 single point on a slab in our DFT code, with a search for lower electronic states, 2 runs (120 to 125 atoms): 362 to 614 s each on 16 vCPUs (Intel Xeon).", "optB88-vdW single point on a slab in our DFT code, with a search for lower electronic states, 2 runs (120 to 125 atoms): 52 to 180 s each on 16 vCPUs (AMD EPYC, Intel Xeon).", "RPBE single point on a slab in our DFT code, with a search for lower electronic states, 2 runs (120 to 125 atoms): 38 to 96 s each on 16 vCPUs (AMD EPYC, Intel Xeon).", "rev-vdW-DF2 force constants of an adsorbate by finite differences in our DFT code (125 atoms): 2,843 s on 16 vCPUs (Intel Xeon)."]}